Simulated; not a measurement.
{"formula": "SrYAgTe3", "space_group": "P2_1/m", "property": "relaxed structure and formation energy", "method": {"name": "r²SCAN+rVV10", "program": "dft"}, "notes": ["The values with spin–orbit coupling rest on a further run, with no atom moved. All the others leave it out.", "The hull is built from a list of measured and predicted phases of these elements, in the same method. Most of those were relaxed by a learned potential and then loosely by DFT, which in a few left the potential's cell as it was.", "In our tests the cohesive energies of 22 transition metals missed by 0.4 eV per atom on average, and a compound carries its elements' errors in proportion.", "A label such as Te1 counts that element's sites, in the structure's order.", "r²SCAN+rVV10 puts Cu's and Ag's filled d levels too high, so such a compound's gap is typically 0.6 to 1.1 eV too narrow, and can close.", "With spin–orbit coupling a gap in r²SCAN+rVV10 is usually too narrow, so it needn't be nearer the real one than the gap without."], "caution": "Some of these results are doubtful; see the notes after them.", "structure": {"cell": {"a": 8.887, "b": 4.399, "c": 9.931, "beta": 104.14}, "sites": [["Ag", "2e", 0.0811, 0.25, 0.082], ["Sr", "2e", 0.1962, 0.25, 0.751], ["Y", "2e", 0.6774, 0.25, 0.6661], ["Te", "2e", 0.0929, 0.25, 0.3694], ["Te", "2e", 0.5668, 0.25, 0.3434], ["Te", "2e", 0.7408, 0.25, 0.9816]], "relaxed_in": "r²SCAN+rVV10", "before_relaxation": {"source": "a calculated one from the Open Quantum Materials Database", "space_group": "P2_1/m", "cell": {"a": 8.485, "b": 4.357, "c": 10.622, "beta": 106.26}, "sites": [["Ag", "2e", 0.0834, 0.25, 0.091], ["Sr", "2e", 0.2383, 0.25, 0.7896], ["Y", "2e", 0.689, 0.25, 0.6653], ["Te", "2e", 0.063, 0.25, 0.351], ["Te", "2e", 0.5759, 0.25, 0.3603], ["Te", "2e", 0.7188, 0.25, 0.9609]]}}, "values": {"formation_energy_eV_per_atom": -1.428, "energy_above_hull_meV_per_atom": 0, "cohesive_energy_eV_per_atom": 4.26, "band_gap_eV": 0.87, "gap_is_direct": false, "least_direct_gap_eV": 0.94, "density_g_per_cm3": 5.89, "volume_Å3_per_atom": 31.37, "magnetic_order": "none", "formation_energy_with_spin_orbit_eV_per_atom": -1.42, "band_gap_with_spin_orbit_eV": 0.71, "least_direct_gap_with_spin_orbit_eV": 0.8, "dimensions_of_bonding": 3, "is_polar": false, "nearest_neighbours_Å": {"Ag–Te": 2.83, "Y–Te": 3.05, "Sr–Te": 3.33}, "neighbours": {"Ag": "4 Te (1 at 2.83, 2 at 2.87 and 1 at 2.94 Å), 2 Ag at 2.90 Å, 2 Y at 3.62 Å and 1 Sr at 3.67 Å [AgTe₄ tetrahedron, angles 97 to 120°]", "Sr": "7 Te at 3.33 to 3.67 Å and 1 Ag at 3.67 Å", "Y": "6 Te (1 at 3.05, 4 at 3.08 and 1 at 3.11 Å) and 2 Ag at 3.62 Å [YTe₆ octahedron, angles 86 to 99°]", "Te1": "1 Ag at 2.83 Å, 2 Y at 3.08 Å and 3 Sr (2 at 3.37 and 1 at 3.67 Å)", "Te2": "3 Y (2 at 3.08 and 1 at 3.11 Å) and 2 Sr at 3.33 Å", "Te3": "3 Ag (2 at 2.87 and 1 at 2.94 Å), 1 Y at 3.05 Å and 2 Sr at 3.39 Å"}, "lowest_mixture_of_other_formulas": [{"formula": "SrY2Te4", "space_group": "Pnma", "share_of_atoms": 0.583, "formation_energy_eV_per_atom": -1.789, "structure_is_by_analogy": true}, {"formula": "Ag2Te", "space_group": "P2_1/c", "share_of_atoms": 0.25, "formation_energy_eV_per_atom": -0.081, "structure_is_from": "the Materials Project"}, {"formula": "SrTe", "space_group": "Fm-3m", "share_of_atoms": 0.167, "formation_energy_eV_per_atom": -2.04, "structure_is_from": "the Materials Project"}], "energy_above_that_mixture_meV_per_atom": -24}, "notes_on_the_results": {"notes": ["DFT reaches this structure both by itself and after a learned potential has taken the relaxation's first steps. No distortion of lower symmetry was looked for, except any that an order of spins or orbitals brings, so the crystal may be unstable against one.", "The crystal's relaxation moved far from the starting structure.", "Through its 4 Te, Ag shares edges with 2 Ag, 3 Sr and 2 Y, and corners with 2 Ag (Ag–Te–Ag 100°), 3 Sr and 1 Y. Through its 7 Te, Sr shares faces with 2 Sr, edges with 3 Ag, 2 Sr and 4 Y, and corners with 3 Ag and 6 Y. Through its 6 Te, Y shares edges with 2 Ag, 4 Sr and 4 Y, and corners with 1 Ag and 6 Sr.", "The formation energy is relative to fcc Ag, fcc Sr (ferromagnetic in r²SCAN+rVV10, unlike the real metal; the moments lower that metal by about 8 meV per Sr atom), hcp Y (ferromagnetic in r²SCAN+rVV10, unlike the real metal; the moments lower that metal by about 40 meV per Y atom) and trigonal Te.", "Another structure of this formula, one from OQMD in space group Pnma, lies 3 meV per atom below the crystal, which counts as a tie, and has nearly the same volume.", "No moments survive from a start with parallel spins.", "The band gap is indirect, from Γ to the zone-boundary point k = (0, 0, 0.5). The least direct gap lies at Γ. Here k is in the reciprocal axes of the conventional cell."], "on_the_method": {"known_error": "On compounds with a large volume per atom in our tests, it missed measured formation enthalpies by 0.06 eV per atom and volumes by 1.7% on average. Its competing phases and elements may have used any of our builds. Put on one zero, their energies agreed within 0.13 meV per atom in nine of ten, but about one magnetic run in fifty ended in another state."}}, "run_times": {"relaxation_and_ground_state": ["The learned potential PET-MAD, first guess at the structure, which DFT may not use (12 atoms): 16 s on 4 vCPUs (AMD EPYC).", "r²SCAN+rVV10 single point, 3 runs (12 atoms): from 13 s (36 k-points) to 21 s (30 k-points, spin-polarised) on 4 vCPUs (AMD EPYC), summing to 53 s.", "r²SCAN+rVV10 single point, 3 runs (12 atoms): from 11 s to 13 s (both of those: 128 k-points) on 16 vCPUs (AMD EPYC), summing to 35 s.", "r²SCAN+rVV10 relaxation, 3 runs (12 atoms): from 7 s (30 k-points, 2 steps) to 13 s (18 k-points, 8 steps) on 16 vCPUs (AMD EPYC), summing to 31 s.", "r²SCAN+rVV10 single point with band energies, 2 runs (12 atoms, 72 k-points): 7 s (bands at 11 k-points) and 17 s (bands at 92 k-points) on 16 vCPUs (AMD EPYC).", "r²SCAN+rVV10+SOC single point with band energies, 2 runs (12 atoms, 36 k-points): 17 s (bands at 13 k-points) and 22 s (with a search for the band edges over many further k-points) on 16 vCPUs (AMD EPYC).", "Together these used 39 vCPU-minutes."]}}